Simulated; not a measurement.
{"formula": "Ni7(PO4)6", "space_group": "P-1", "property": "Bader charges", "method": {"name": "r²SCAN+U (U = 2.4 eV on Ni), with Bader's analysis of the density", "program": "our DFT code", "known_error": "In our tests on over 100 crystals, our DFT code's and VASP's mean charges of an element differed by 0.01 e in the median, and by about 0.3 e at most, in perchlorates, where our DFT code's match a calculation with all the electrons."}, "notes": ["Sites are numbered by element in the order of the structure's list, and are given only where an element's atoms differ by 0.05 e or more.", "A Bader charge is not an oxidation state: in a salt it's usually smaller, and in an alloy it also counts how the atoms share the space.", "Our own script averages the atoms' charges, and gives any maximum of the density on a bond between two like atoms of a non-metal or metalloid to those atoms.", "Electrons between the atoms, as in an electride, count as an atom's unless the density has a maximum there.", "The remaining notes are on the crystal's structure and ground state.", "r²SCAN+U can choose the wrong magnetic order, or give one to a crystal that really has none."], "caution": "The crystal's structure or ground state is in some doubt; see the notes after the results.", "values": {"mean_charges_e": {"Ni": 1.5, "P": 3.88, "O": -1.41}, "charges_of_unlike_sites_e": {"Ni1": 1.48, "Ni2": 1.53, "Ni3": 1.46, "Ni4": 1.5, "O1": -1.42, "O2": -1.41, "O3": -1.48, "O4": -1.42, "O5": -1.39, "O6": -1.42, "O7": -1.31, "O8": -1.44, "O9": -1.4, "O10": -1.38, "O11": -1.42, "O12": -1.4}, "mean_basin_volumes_Å3": {"Ni": 8.8, "P": 2.8, "O": 13.1}}, "structure": {"cell": {"a": 6.25, "b": 7.846, "c": 9.171, "alpha": 104.92, "beta": 108.49, "gamma": 100.94}, "sites": [["Ni", "1a", 0, 0, 0], ["Ni", "2i", 0.0484, 0.7148, 0.5176], ["Ni", "2i", 0.2639, 0.8042, 0.2734], ["Ni", "2i", 0.3842, 0.4564, 0.1119], ["P", "2i", 0.0941, 0.5933, 0.8351], ["P", "2i", 0.2316, 0.1355, 0.7737], ["P", "2i", 0.4003, 0.237, 0.3756], ["O", "2i", 0.0145, 0.1802, 0.6675], ["O", "2i", 0.0672, 0.5515, 0.6556], ["O", "2i", 0.1202, 0.7882, 0.9283], ["O", "2i", 0.1245, 0.5361, 0.1612], ["O", "2i", 0.2109, 0.9329, 0.7109], ["O", "2i", 0.2324, 0.1842, 0.9492], ["O", "2i", 0.2572, 0.2825, 0.4799], ["O", "2i", 0.2735, 0.0462, 0.2386], ["O", "2i", 0.3116, 0.5331, 0.9168], ["O", "2i", 0.367, 0.7656, 0.4972], ["O", "2i", 0.4597, 0.2511, 0.7722], ["O", "2i", 0.458, 0.3808, 0.3007]], "relaxed_in": "r²SCAN+U (U = 2.4 eV on Ni)", "starting_structure": "a calculated one from the Materials Project"}, "ground_state": {"method": "r²SCAN+U", "program": "our DFT code", "energy_above_hull_meV_per_atom": 86, "magnetic_order": "ferromagnetic", "kind_of_order_is_decided_in_this_method": false}, "notes_on_the_results": {"notes": ["The remaining notes are on the crystal's structure and ground state.", "The magnetic order is undecided, since the lowest states are too close to rank with confidence.", "The ground state's Fermi level lies about 0.6 eV below a gap of about 2.5 eV, with 4 holes between them for every 37 atoms.", "The crystal comes out as a metal with its U, which suits insulators: a U favours moments, and an order of charges or orbitals that would open a gap can be missed."]}, "run_times": {"this_property": ["Our DFT code, r²SCAN+U single point with Bader charges (37 atoms, 288 k-points, spin-polarised): 8.0 min on 16 vCPUs (AMD EPYC)."]}}